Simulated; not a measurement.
{"formula": "K7O2I2Cl", "space_group": "I4/mmm", "property": "orbital make-up of the electronic states", "method": {"name": "r²SCAN+rVV10, with Löwdin's projections of the states", "program": "our DFT code", "known_error": "In our tests on 61 crystals, our DFT code and VASP agreed within 0.05 eV on a centre and 1 point on a share nine times in ten, but another choice of orbitals often changes a share by 10 to 60% of itself, and typically moves a centre by 0.1 eV, or by 0.3 for an early metal's d and 0.7 for a metal's p."}, "notes": ["Our DFT code projects the states on free atoms' orbitals, made orthogonal by Löwdin's method, and our own script averages over energy, so counts and shares are approximate.", "A shell's centre is the mean energy of the middle 80% of its filled states, over all its element's atoms, and its marks are the means around their 10% and 90% points. Its count includes its share of the bonds, so a formally empty shell has one too.", "What a shell has below the lowest energy that is counted, as in the 2s bands of N, O and F, is left out, so its count can be short.", "Energies are from the valence-band top, and states are counted down to −12 eV, or −17 for K 3p. A shell may have gaps between its marks, so its centre is a mean and needn't be a level. Weight in a distant band can pull a mark far out, and the centre too.", "The shares of the highest filled and the lowest empty state are means over any states that are degenerate with them. Those within 0.3 eV can differ, since a flatter band nearby can outweigh that state.", "These states are calculated without spin–orbit coupling, which would split I 5p.", "The remaining notes are on the crystal's structure and ground state.", "The gap in r²SCAN+rVV10 is typically 20 to 30% too narrow, by our tests."], "caution": "Some of these results are doubtful; see the notes after them.", "structure": {"cell": {"a": 5.165, "c": 27.391}, "sites": [["K", "2a", 0, 0, 0], ["K", "4e", 0, 0, 0.1865], ["K", "8g", 0, 0.5, 0.0897], ["O", "4e", 0, 0, 0.0936], ["I", "4e", 0, 0, 0.3163], ["Cl", "2b", 0, 0, 0.5]], "relaxed_in": "r²SCAN+rVV10", "starting_structure": "a calculated one from the Alexandria database"}, "values": {"filled_shells": {"K 3p": {"electrons_per_atom": 6.0, "centre_eV": -14.09, "lower_mark_eV": -14.5, "upper_mark_eV": -13.4}, "O 2p": {"electrons_per_atom": 5.4, "centre_eV": -0.48, "lower_mark_eV": -0.8, "upper_mark_eV": -0.1}, "I 5p": {"electrons_per_atom": 5.7, "centre_eV": -3.43, "lower_mark_eV": -3.8, "upper_mark_eV": -3.2}, "Cl 3p": {"electrons_per_atom": 5.7, "centre_eV": -4.39, "lower_mark_eV": -4.5, "upper_mark_eV": -4.3}}, "shares_within_0.3_eV_of_the_valence_band_top_percent": {"O 2p": 92, "the rest": 7}, "shares_within_0.3_eV_of_the_conduction_band_bottom_percent": {"O 2p": 2, "I 5p": 1, "the rest": 97}, "shares_of_the_highest_filled_state_percent": {"O 2p": 94, "the rest": 5}, "shares_of_the_lowest_empty_state_percent": {"the rest": 100}}, "ground_state": {"method": "r²SCAN+rVV10", "program": "our DFT code", "energy_above_hull_meV_per_atom": 22, "magnetic_order": "none"}, "notes_on_the_results": {"notes": ["The highest energy at which K 3p holds most of the states is −12.93 eV, and the next band begins 8.35 eV above that.", "The rest of the states lies in shells that aren't named, such as most elements' outer s, or in no orbital, as between the atoms. At the conduction-band bottom it is so large that the named shells are a poor description. Most metals' empty p shells aren't projected on, so their neighbours' counts and shares take in part of that weight."]}, "run_times": {"this_property": ["Our DFT code, r²SCAN+rVV10 single point with density of states (12 atoms, 5×5×5 k-mesh, 11×11×11 k-mesh for the density of states): 31 s on 16 vCPUs (Intel Xeon)."]}}